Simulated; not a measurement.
{"formula": "Ca2Y", "space_group": "P-3m1", "property": "electric field gradients and quadrupole couplings", "method": {"name": "r²SCAN", "program": "dft", "known_error": "In our tests on 74 crystals, none a known magnet or with a U, 83 quadrupole couplings lay typically 10% from the measured ones, but small ones can be far off, and in four salts with nearly degenerate d orbitals Fe's Mössbauer splittings were mostly 1.6 to 3 times too large."}, "notes": ["The gradients are for atoms at rest. Vzz is the tensor's principal value of largest size. A coupling is the size of eQVzz/h, for the isotope's tabulated quadrupole moment Q (Stone, IAEA, INDC(NDS)-0833, 2021).", "The gradients are those of the magnetic state, whose order, uneven filling of the orbitals or slight distortion can give a site a gradient or an asymmetry that the structure's symmetry forbids. Where it makes a site's atoms differ, the largest is given. An NQR line leaves out the hyperfine field of that order, which would split it.", "The remaining notes are on the crystal's structure and ground state.", "r²SCAN can give a metal moments that are too large, or that the real one lacks, and can choose the wrong order."], "caution": "Some of these results are doubtful; see the notes after them.", "structure": {"cell": {"a": 3.792, "c": 9.474}, "sites": [["Ca", "2d", "1/3", "2/3", 0.3235], ["Y", "1a", 0, 0, 0]], "relaxed_in": "r²SCAN", "starting_structure": "a calculated one from the Alexandria database"}, "values": {"sites": {"Ca": {"Vzz_1e21_V_per_m2": -0.75, "asymmetry": 0.0, "Vzz_axis": "along c", "isotope": "43Ca", "quadrupole_coupling_size_MHz": 0.74, "highest_NQR_line_MHz": 0.158}, "Y": {"Vzz_1e21_V_per_m2": 3.31, "asymmetry": 0.0}}}, "ground_state": {"method": "r²SCAN", "program": "dft", "energy_above_hull_meV_per_atom": 93, "magnetic_order": "antiferromagnetic", "kind_of_order_is_decided_in_this_method": false}, "notes_on_the_results": {"notes": ["At Y, a coarser mesh of k-points may change the gradient by up to a quarter, or by 0.04 × 10²¹ V/m² where it is small.", "The remaining notes are on the crystal's structure and ground state.", "Another structure of this formula, one built by analogy in space group P-3m1 too but with its atoms arranged differently, lies 53 meV per atom below the crystal.", "The magnetic order is undecided, since the lowest states are too close to rank with confidence."]}, "run_times": {"this_property": ["r²SCAN single point with electric field gradients, 2 runs (6 atoms, spin-polarised): 38 s (972 k-points) and 54 s (2,178 k-points) on 16 vCPUs (Intel Xeon)."]}}